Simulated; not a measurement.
{"formula": "GaN", "space_group": "F-43m", "property": "point defect", "of": {"defect": "Zn on Ga's site"}, "method": {"name": "r²SCAN supercell at one k-point, searched from several starting structures in PBEsol, corrected for its size, and set against HSE06's band edges", "program": "VASP 6.6.1, with our DFT code for the band edges and the permittivity, and pydefect 0.10.1 for the correction", "known_error": "Twenty-four acceptors' levels were 0.26 eV from measured ones on average, and mostly too deep; formation energies were 0.5 eV off for Schottky and Frenkel pairs, nearly all in halides, and a like calculation of neutral oxygen vacancies was 0.8 eV off."}, "notes": ["Charges from +1 to −1 were calculated, in a supercell of 54 atoms whose images lie 9.5 Å apart. There, at one mean-value k-point, away from Γ, VASP relaxed seven defect structures with PBEsol, and then, with r²SCAN, the best at each charge that the defect held. A relaxation stops, often at its first step in the second functional, once it is predicted to gain under 4 meV more in the first or 8 meV in the second, and that gain is counted. One that runs out of steps may have up to 50 meV left. The size correction (after Kumagai and Oba) uses a static permittivity of 9.9.", "N₂ is taken as no richer than at 1000 K and 1 bar, and all else is at 0 K.", "The remaining notes are on the crystal's structure and ground state.", "The gap in r²SCAN is typically 20 to 30% too narrow, by our tests."], "caution": "Some of these results are doubtful; see the notes after them.", "values": {"host_band_gap_eV": 3.0, "stable_charges": [0, -1], "further_charges_may_be_stable": true, "transition_levels": [{"charges": "0/-1", "above_valence_band_eV": null, "below_conduction_band_eV": null}], "formation_energy_with_fermi_level_at_valence_band_top_eV": {"0": null, "-1": 3.18}, "formation_energy_with_fermi_level_in_mid_gap_eV": 1.68, "growth_for_these_energies": {"favours_the_defect": "most", "chemical_potentials_from_elements_at_0_K_eV": {"Zn": 0.0, "Ga": -0.26}, "in_equilibrium_with": ["N₂ gas at 1000 K and 1 bar", "elemental Zn"]}}, "structure": {"cell": {"a": 4.498}, "sites": [["Ga", "4a", 0, 0, 0], ["N", "4c", 0.25, 0.25, 0.25]], "relaxed_in": "r²SCAN", "starting_structure": "a calculated one from the Open Quantum Materials Database"}, "ground_state": {"method": "r²SCAN", "program": "our DFT code", "energy_above_hull_meV_per_atom": 7, "magnetic_order": "none"}, "repeats": [{"of": "the study of a defect", "report": ["Where the record gives no value, any figure that this repeat has for it isn't a value either.", "With r²SCAN, our DFT code recomputed the charge states that are stable or nearly so, on VASP's structures, with its own PAW files and elemental energies. The conditions of growth, the permittivity and HSE06's shift of the band edges weren't recomputed. Our DFT code's orbitals weren't examined, so VASP's runs decide which states count, and which of them move with a band edge. VASP's values are in brackets. Counting from the valence-band top, it has (0/−1) not settled (not settled). The defect's formation energy in mid-gap is 1.68 eV (1.68 eV).", "The repeat doesn't remove any doubt that the notes give."], "run_times": {"this_calculation": ["Our DFT code, r²SCAN single point, 2 runs (54 atoms, 1 k-point): 12 s (charged cell) and 14 s on 4 vCPUs (AMD EPYC).", "pydefect, finite-size charge corrections: 2 s on 4 vCPUs (Intel Xeon).", "Our DFT code, r²SCAN single point with band energies (2 atoms, 9×9×9 k-mesh, bands at 26 k-points): 4 s on 4 vCPUs (AMD EPYC).", "Together these used 2.1 vCPU-minutes."]}}], "notes_on_the_results": {"notes": ["Aligned by the mean electrostatic potential, HSE06's valence-band top lies 0.56 eV below r²SCAN's, and its conduction-band bottom 0.29 eV above r²SCAN's, whose gap is 2.15 eV with the supercell's settings. Unless it is said below, a deep level stays put while those edges move, so its depth changes by that edge's shift.", "The level (0/−1) isn't settled: at a charge of 0, the search for a trapped hole found only one that has at most a quarter of its orbital on any one atom, and whose depth this method can't give. Such a carrier can still be a small polaron that one atom shares with its neighbours. By r²SCAN or r²SCAN+rVV10, with the self-interaction taken out, most that we examined had over two thirds of their orbital on seven atoms. It isn't known whether the defect can turn positive.", "At a charge of −1, it has 4 N at 2.01 Å, where Ga had 4 N at 1.95 Å.", "These further numbers aren't settled. A state at a charge of 0 isn't counted, since a carrier might trap itself more deeply. If it is counted, then by r²SCAN's own states, at +1, 0 and −1, (0/−1) lies 0.38 eV above the valence-band top. A carrier in a wide orbital is counted from its band edge there, and moves with it from r²SCAN to HSE06. The energy of a hole in a wide orbital depends on the cell. At its one k-point, the perfect crystal's highest filled level lies 0.10 eV below the valence-band top. At a charge of 0 the search for a trapped hole found one that is bound by 0.79 eV, but only 22% of it lies on its leading atom. The distortion that traps the hole costs 0.41 eV, so that its light would peak at 1.80 eV.", "These numbers aren't settled, and are only for information. With the Fermi level at the valence-band top, the formation energy came out at 3.03 eV or less at a charge of 0. A bound isn't a run's energy, but that of the next charge with a weakly bound carrier added.", "Only the nearest neighbours are listed, so longer bonds may be left out. HSE06 often makes so wide a gap too narrow, by a few tenths of an eV or, in the widest, by over 2 eV, so levels may lie further from one edge or both than is given, and one just inside the true gap may be missed. The edges' error also passes into the formation energies of charged states, and of those with a shallow or localised carrier.", "The remaining notes are on the crystal's structure and ground state.", "The crystal lies 7 meV per atom above another structure of this formula, one from the Materials Project in space group P6_3mc."]}, "run_times": {"this_property": ["Our DFT code, r²SCAN single point (2 atoms, 7×7×7 k-mesh): 3 s on 4 vCPUs (Intel Xeon 6975P-C).", "Our DFT code, HSE06 single point (2 atoms, 7×7×7 k-mesh): 2 s on 16 vCPUs (AMD EPYC).", "Our DFT code, r²SCAN single point with band energies (2 atoms, 9×9×9 k-mesh, bands at 4 k-points): 5 s on 4 vCPUs (AMD EPYC).", "Our DFT code, r²SCAN DFPT Γ-point phonons, permittivity and Born charges with their ground state (2 atoms, 9×9×9 k-mesh, 9×9×9 k-mesh for the density and further k-points of its own for the field's response): 14 s on 4 vCPUs (Intel Xeon Platinum 8124M).", "pydefect, finite-size charge corrections, 10 runs: 1 to 2 s each on 4 vCPUs (AMD EPYC), summing to 16 s.", "Its runs, timed or not, include those on the perfect crystal, and any on an element, but not those behind its hull of competing phases."]}}